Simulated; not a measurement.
{"formula": "Rb2Li2PaTe4", "space_group": "C2/m", "property": "refractive index and optical absorption", "method": {"name": "r²SCAN+rVV10 by independent particles, moved to HSE06's gap, without excitons, local fields, phonons or spin–orbit coupling", "program": "dft", "known_error": "We have no test on magnets, and in our tests on 54 other crystals with direct gaps over 1.2 eV, it missed the refractive index measured below the gap by 3% on average."}, "notes": ["Spin–orbit coupling, which is left out, splits a partly filled f shell, and may change the gap and this spectrum markedly.", "The onsets share the error of HSE06's gap. We have no test on such magnets, and in our tests on four magnetic dioxides of actinides HSE06 missed the measured gap by 0.3 eV on average.", "The remaining notes are on the crystal's structure and ground state.", "Few compounds of Pa have been made, so a missing competing phase is likelier than usual.", "A partly filled 5f shell has several states in r²SCAN, and a calculation can end in one that is up to 0.1 eV per atom above the lowest, with another gap and another ranking of the magnetic orders.", "With moments on an open 5f shell, the gap in r²SCAN+rVV10 was typically one to two thirds of HSE06's in our tests, both without spin–orbit coupling, which may narrow them.", "With spin–orbit coupling a gap in r²SCAN+rVV10 is usually too narrow, so it needn't be nearer the real one than the gap without.", "r²SCAN+rVV10 can choose the wrong magnetic order, or give one to a crystal that really has none."], "caution": "Some of these results are doubtful; see the notes after them.", "values": {"refractive_index_at_long_wavelengths": 2.24, "electronic_permittivity": 5.04, "refractive_index_at_589_nm": 2.38, "refractive_index_at_589_nm_by_polarisation": {"at 6° from c": 2.31, "nearly perpendicular to the bc plane": 2.41, "along b": 2.43}, "birefringence_at_long_wavelengths": 0.095, "birefringence_at_589_nm": 0.125, "abbe_number": null, "onset_of_direct_absorption_at_1_per_μm_eV": 3.22, "onset_above_band_gap_eV": 1.04, "onset_of_direct_absorption_at_10_per_μm_eV": 3.57, "direct_absorption_at_589_nm_per_μm": 0, "efficiency_of_an_ideal_solar_cell_0.5_μm_thick_by_direct_absorption_percent": 5.5}, "structure": {"cell": {"a": 16.629, "b": 4.58, "c": 8.457, "beta": 109.86}, "sites": [["Rb", "4i", 0.1374, 0, 0.565], ["Li", "4i", 0.3184, 0, 0.0121], ["Pa", "2a", 0, 0, 0], ["Te", "4i", 0.1959, 0, 0.1765], ["Te", "4i", 0.4846, 0, 0.2386]], "relaxed_in": "r²SCAN+rVV10", "starting_structure": "a calculated one from the Alexandria database"}, "ground_state": {"method": "r²SCAN+rVV10", "program": "dft", "energy_above_hull_meV_per_atom": 0, "magnetic_order": "antiferromagnetic"}, "notes_on_the_results": {"notes": ["Every transition is moved up by 1.30 eV, which makes the least direct gap 2.17 eV, as in HSE06. That is also its band gap.", "The transition across r²SCAN+rVV10's least direct gap is forbidden or nearly so: its Kane energy 2|p|²/m is under 0.01 eV. The first transition at that point whose mean Kane energy is 1 eV or more lies 2.44 eV higher.", "Direct absorption that is under 1 per μm, but can still matter in a thick piece, begins at the least direct gap of 2.17 eV.", "Some polarisation reaches 1 per μm at 2.58 eV, and each has done so by 3.12 eV. But they don't all reach it at once until 3.29 eV.", "Up to 9 eV, the mean ε₂, smoothed by 0.1 eV, has peaks of 6.3 at 5.0 eV and 8.0 at 7.1 eV.", "The mean index rises by 0.1215 from 656 to 486 nm, for an Abbe number of 11.4, which doesn't count, since the crystal absorbs at or near those wavelengths.", "Sunlight (AM1.5G) offers 11.1 mA/cm² above the band gap of 2.17 eV, of which a film 500 nm thick on a mirror, with no reflection at its front, absorbs 3.3. With only the radiative loss of a perfect absorber with that gap, a film's efficiency would be 5.5%. That is as uncertain as the absorption near the edge.", "The shift exceeds the gap that it corrects, so the strength of the absorption near the edge is uncertain. Where that absorption is strong, the index is uncertain too, even at long wavelengths. In a magnet one shift for all transitions is crude, and those within an ion's own shell, which colour many such crystals, are missing. With Pa, spin–orbit coupling could lower the edge by anything from almost nothing to about 1.2 eV, and no value from this spectrum is corrected for that. If p, d or f levels of Pa and Te form a band edge, spin–orbit coupling mixes them, which can brighten a weak or forbidden transition, though not one that parity forbids, and can shrink the spread between polarisations. r²SCAN+rVV10 misplaces the f levels of Pa, so the transitions from or to them are unreliable.", "The remaining notes are on the crystal's structure and ground state.", "The ground state's moments on protactinium are the spins alone, without the orbital moments that spin–orbit coupling brings. The real moments on protactinium, and their order, may be quite different, or they may vanish."]}, "run_times": {"this_property": ["HSE06 single point with band energies, 2 runs (18 atoms, 18 k-points, bands at 7 k-points, spin-polarised): 11 to 17 min each on 32 vCPUs (Intel Xeon).", "PBEsol+U single point, 2 runs (18 atoms, 8 k-points, spin-polarised): 44 s to 12 min each on 4 vCPUs (Intel Xeon).", "PBEsol+U search for the lowest filling of the orbitals (18 atoms, 8 k-points, spin-polarised, light settings): 7.3 min on 4 vCPUs (Intel Xeon).", "r²SCAN+rVV10 single point with independent-particle optics, 2 runs (18 atoms, 64 k-points, spin-polarised): 3.3 min (1 k-point for the optics, 54 empty bands) and 28 min (128 empty bands, k·p interpolation between the k-points) on 16 vCPUs.", "Together these used 25 vCPU-hours."]}}